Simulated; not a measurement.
{"formula": "Ba4Ga4SnSe12", "space_group": "P-42_1c", "property": "relaxed structure and ground state", "method": {"name": "BEEF-vdW", "program": "VASP 6.6.1", "in_general": "The crystal is relaxed with density functional theory in VASP, a plane-wave PAW code, using BEEF-vdW, a nonlocal van der Waals functional that was trained on molecules, solids and surfaces, with spin. DFT starts from a learned potential's guess (PET-MAD or PET-OMat) where that lies near the starting structure, and from the starting structure too where the guess goes far. A few collinear magnetic orders are tried wherever a moment survives, and the relaxation keeps the starting symmetry unless such an order lowers it. All this is at 0 K, for perfectly ordered crystals, without zero-point energy, spin–orbit coupling or a Hubbard U. VASP gives the energies, forces and stresses, and our own optimiser moves the atoms and the cell, with the stress corrected for the finite cutoff."}, "values": {"volume_Å3_per_atom": 30.88, "density_g_per_cm3": 4.85, "formation_energy_eV_per_atom": -1.22, "band_gap_eV": 1.33, "least_direct_gap_eV": 1.33, "magnetic_order": "none"}, "structure": {"cell": {"a": 14.012, "c": 6.605}, "sites": [["Ba", "8e", 0.0192, 0.3075, 0.4536], ["Ga", "8e", 0.1428, 0.7557, 0.9528], ["Sn", "2a", 0, 0, 0], ["Se", "8e", 0.0148, 0.6414, 0.9559], ["Se", "8e", 0.0941, 0.8948, 0.7465], ["Se", "8e", 0.194, 0.7927, 0.3008]], "relaxed_in": "BEEF-vdW", "starting_structure": "a measured one from the Crystallography Open Database", "before_relaxation": {"space_group": "P-42_1c", "cell": {"a": 13.607, "c": 6.509}, "sites": [["Ba", "8e", 0.0213, 0.3015, 0.4539], ["Ga", "8e", 0.1412, 0.7594, 0.9468], ["Sn", "2a", 0, 0, 0], ["Se", "8e", 0.0125, 0.6402, 0.9571], ["Se", "8e", 0.0877, 0.899, 0.7508], ["Se", "8e", 0.1962, 0.793, 0.2931]]}}, "measured": ["Measured at 153 K: a = 13.607 Å and c = 6.509 Å (Yin et al., Dalton Transactions, 2014; COD 7033349). The relaxed volume is 7.6% larger. In the measured cell, the relaxed fractional coordinates put every atom within 0.11 Å of its measured place. One Sn atom's 4 nearest Se in the measured crystal lie at a mean of 2.44 Å, and in the relaxed one the same atoms lie at a mean of 2.59 Å. Either the calculation or the measurement may be at fault, since published coordinates are often much less sure than the cell."], "notes_on_the_results": {"notes": ["Relaxed Ba₄Ga₄SnSe₁₂: space group P-42_1c, 42 atoms in the primitive cell, 30.88 Å³ per atom, 4.85 g/cm³", "Neighbours: Ba has 8 Se at 3.36 to 3.78 Å [1 more Se at 4.36 Å]. Ga has 4 Se at 2.41 to 2.48 Å [GaSe₄ tetrahedron, angles 102 to 115°]. Sn has 4 Se at 2.59 Å [SnSe₄ tetrahedron, angles 99 to 115°]. Se1 has 1 Ga at 2.41 Å and 4 Ba at 3.36 to 3.43 Å. Se2 has 1 Ga at 2.47 Å, 1 Sn at 2.59 Å (Ga–Se–Sn 103°) and 2 Ba at 3.48 and 3.78 Å. Se3 has 2 Ga at 2.46 and 2.48 Å (108° apart) and 2 Ba at 3.45 and 3.48 Å. The shortest Ba–Ga distance is 3.91 Å, Ga–Sn 3.98 Å and Ga–Ga 3.99 Å.", "Formation energy: −1.220 eV per atom, from bcc Ba (space group Im-3m), α-Ga (space group Cmce), grey Sn (space group Fd-3m) and trigonal Se (space group P3_121).", "Magnetism: no moments survive from a start with parallel spins.", "Band gap (BEEF-vdW): 1.33 eV, direct, at Γ."]}, "run_times": {"this_calculation": ["The learned potential PET-MAD, first guess at the structure, which DFT may not use (42 atoms): 18 s on 4 vCPUs (AMD EPYC).", "VASP, BEEF-vdW single point, 2 runs (42 atoms): 7.8 min (4 k-points, spin-polarised, light settings) and 14 min (24 k-points) on 32 vCPUs.", "The learned potential PET-OMat, finite-difference Hessian to precondition DFT's relaxation (42 atoms): 10 s on 4 vCPUs (Intel Xeon).", "VASP, BEEF-vdW relaxation (42 atoms, 4 k-points, 3 steps): 9.6 min on 32 vCPUs (Intel Xeon).", "VASP, BEEF-vdW single point with band energies (42 atoms, 8 k-points, bands at 51 k-points): 28 min on 32 vCPUs (AMD EPYC).", "Together these used 31 vCPU-hours."]}}